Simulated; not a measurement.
{"formula": "TlNbOBr4", "space_group": "C2", "property": "infrared spectrum", "method": {"name": "r²SCAN+rVV10, from the harmonic vibrations at Γ and the Born charges, with the response to a field in r²SCAN", "program": "dft", "known_error": "In our tests of r²SCAN on 200 measured infrared and Raman lines of 41 crystals, half of the frequencies were within 1.6% and nine in ten within 7%, soft ones worst, but no intensity was compared with a measurement."}, "notes": ["By symmetry, the optical modes are 8A + 10B, seen in both Raman and infrared spectra.", "Only a few kinds of bond are examined in naming a mode's motion, so it may also stretch others.", "The lines are at their harmonic, transverse frequencies. Stability away from Γ wasn't calculated. Intensities are areas, averaged over directions and for a mole of the formula as it's written. A relative one has the largest as 100. Brackets give the direction of the field that is absorbed. Only the main shares of the kinetic energy are given.", "The values leave out spin–orbit coupling.", "The remaining notes are on the crystal's structure and ground state.", "The gap of a halide in r²SCAN+rVV10 is typically 25 to 35% too narrow, by our tests."], "structure": {"cell": {"a": 13.062, "b": 3.97, "c": 7.656, "beta": 107.62}, "sites": [["Tl", "2a", 0, 0, 0], ["Nb", "2b", 0, 0.5547, 0.5], ["O", "2b", 0, 0.9997, 0.5], ["Br", "4c", 0.1421, 0.4896, 0.3358], ["Br", "4c", 0.1467, 0.4902, 0.8084]], "relaxed_in": "r²SCAN+rVV10", "starting_structure": "a calculated one from the Materials Project"}, "values": {"infrared_active_lines": 18, "strongest_line_cm-1": 694, "its_intensity_km_per_mol": 2407, "total_intensity_km_per_mol": 3646, "highest_polar_longitudinal_frequency_cm-1": 785, "lines": [{"frequency_cm-1": 30, "symmetry": "B (⊥ b)", "relative_intensity": 0, "raman_active": true, "kinetic_energy": "Tl 61%, Nb 19%, Br 18%"}, {"frequency_cm-1": 44, "symmetry": "A (∥ b)", "relative_intensity": 1, "raman_active": true, "kinetic_energy": "Tl 67%, Br 24%"}, {"frequency_cm-1": 49, "symmetry": "B (⊥ b)", "relative_intensity": 5, "raman_active": true, "kinetic_energy": "Tl 66%, Br 29%"}, {"frequency_cm-1": 69, "symmetry": "A (∥ b)", "relative_intensity": 0, "raman_active": true, "kinetic_energy": "Br 100%"}, {"frequency_cm-1": 74, "symmetry": "A (∥ b)", "relative_intensity": 0, "raman_active": true, "kinetic_energy": "Br 100%"}, {"frequency_cm-1": 76, "symmetry": "B (⊥ b)", "relative_intensity": 0, "raman_active": true, "kinetic_energy": "Br 96%"}, {"frequency_cm-1": 83, "symmetry": "B (⊥ b)", "relative_intensity": 0, "raman_active": true, "kinetic_energy": "Br 98%"}, {"frequency_cm-1": 88, "symmetry": "B (⊥ b)", "relative_intensity": 2, "raman_active": true, "kinetic_energy": "Br 82%"}, {"frequency_cm-1": 98, "symmetry": "B (⊥ b)", "relative_intensity": 0, "raman_active": true, "kinetic_energy": "Br 83%"}, {"frequency_cm-1": 126, "symmetry": "A (∥ b)", "relative_intensity": 0, "raman_active": true, "kinetic_energy": "Br 88%"}, {"frequency_cm-1": 131, "symmetry": "A (∥ b)", "relative_intensity": 1, "raman_active": true, "kinetic_energy": "Nb 51%, Br 43%"}, {"frequency_cm-1": 168, "symmetry": "A (∥ b)", "relative_intensity": 0, "raman_active": true, "kinetic_energy": "Br 100%"}, {"frequency_cm-1": 209, "symmetry": "A (∥ b)", "relative_intensity": 0, "raman_active": true, "kinetic_energy": "Br 95%"}, {"frequency_cm-1": 220, "symmetry": "B (⊥ b)", "relative_intensity": 10, "raman_active": true, "kinetic_energy": "Nb 46%, Br 44%"}, {"frequency_cm-1": 231, "symmetry": "B (⊥ b)", "relative_intensity": 13, "raman_active": true, "kinetic_energy": "Br 46%, Nb 38%, O 15%"}, {"frequency_cm-1": 275, "symmetry": "B (⊥ b)", "relative_intensity": 6, "raman_active": true, "kinetic_energy": "O 81%, Nb 18%"}, {"frequency_cm-1": 280, "symmetry": "B (⊥ b)", "relative_intensity": 12, "raman_active": true, "kinetic_energy": "O 74%, Nb 25%"}, {"frequency_cm-1": 694, "symmetry": "A (∥ b)", "relative_intensity": 100, "raman_active": true, "kinetic_energy": "O 89%", "motion": "stretches Nb–O"}]}, "ground_state": {"method": "r²SCAN+rVV10", "program": "dft", "energy_above_hull_meV_per_atom": 0, "magnetic_order": "none"}, "notes_on_the_results": {"notes": ["The Born charges, as means over directions and each element's atoms, are 1.95 for Tl, 5.89 for Nb, −2.48 for O and −1.34 for Br. A line's dipole needn't follow from the mean Born charges, since their principal values run from 1.18 to 2.73 for Tl, from −5.76 to −0.72 for O and from −2.50 to −0.61 for Br."]}, "run_times": {"this_property": ["r²SCAN+rVV10 finite-difference Γ-point phonons with their ground state (7 atoms, 80 k-points): 54 s on 16 vCPUs (AMD EPYC).", "r²SCAN DFPT permittivity and Born charges with their ground state (7 atoms, 80 k-points, further k-points of its own for the field's response): 17 s on 16 vCPUs (AMD EPYC).", "Together these used 19 vCPU-minutes."]}}